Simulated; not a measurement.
{"formula": "BiGaCl4", "space_group": "C2/c", "property": "relaxed structure and formation energy", "method": {"name": "r²SCAN+rVV10", "program": "dft", "known_error": "On compounds with a large volume per atom in our tests, it missed measured formation enthalpies by 0.06 eV per atom and volumes by 1.7% on average. Its competing phases and elements may have used any of our builds. Put on one zero, their energies agreed within 0.13 meV per atom in nine of ten, but about one magnetic run in fifty ended in another state."}, "notes": ["The values with spin–orbit coupling rest on a further run, with no atom moved. All the others leave it out. In our tests on four compounds of Pb, formation energies lay 0.12 eV per atom below measured enthalpies on average without the coupling, and 0.03 below with it.", "The hull is built from a list of measured and predicted phases of these elements, in the same method. Most of those were relaxed by a learned potential and then loosely by DFT, which in a few left the potential's cell as it was.", "Without spin–orbit coupling, which lowers free atoms of Tl, Pb, Bi and Po, the cohesive energy is too high.", "A label such as Cl1 counts that element's sites, in the structure's order.", "The formation energy is relative to rhombohedral Bi, α-Ga and Cl₂ molecules.", "Our list of phases has no other structure of this formula, so none was compared.", "Without spin–orbit coupling, the gap in r²SCAN+rVV10 of a compound of Pb, Bi or Po can be far wider than the real one, as it is in PbTe and Bi₂Te₃.", "With spin–orbit coupling a gap in r²SCAN+rVV10 is usually too narrow, so it needn't be nearer the real one than the gap without."], "values": {"formation_energy_eV_per_atom": -1.025, "energy_above_hull_meV_per_atom": 170, "cohesive_energy_eV_per_atom": 2.83, "band_gap_eV": 2.99, "gap_is_direct": false, "least_direct_gap_eV": 3.12, "density_g_per_cm3": 3.71, "volume_Å3_per_atom": 31.39, "magnetic_order": "none", "formation_energy_with_spin_orbit_eV_per_atom": -0.953, "band_gap_with_spin_orbit_eV": 2.18, "least_direct_gap_with_spin_orbit_eV": 2.32, "dimensions_of_bonding": 3, "is_polar": false, "nearest_neighbours_Å": {"Bi–Cl": 2.64, "Ga–Cl": 2.88}, "neighbours": {"Ga": "6 Cl (2 at 2.88, 2 at 3.06 and 2 at 3.08 Å) [GaCl₆ octahedron, angles 79 to 100°]", "Bi": "6 Cl (2 at 2.64, 2 at 2.73 and 2 at 2.82 Å) [BiCl₆ octahedron, angles 83 to 97°]", "Cl1": "2 Bi at 2.73 and 2.82 Å and 1 Ga at 3.08 Å", "Cl2": "1 Bi at 2.64 Å and 2 Ga at 2.88 and 3.06 Å"}, "lowest_mixture_of_other_formulas": [{"formula": "Bi5Ga3Cl12", "space_group": "R-3c", "share_of_atoms": 0.556, "formation_energy_eV_per_atom": -1.08, "structure_is_from": "the Materials Project"}, {"formula": "BiGaCl6", "space_group": "P2_1/c", "share_of_atoms": 0.222, "formation_energy_eV_per_atom": -1.312, "structure_is_by_analogy": true}, {"formula": "GaCl3", "space_group": "P2_1/c", "share_of_atoms": 0.222, "formation_energy_eV_per_atom": -1.366, "structure_is_by_analogy": true}], "energy_above_that_mixture_meV_per_atom": 170}, "structure": {"cell": {"a": 7.603, "b": 17.118, "c": 6.53, "beta": 117.59}, "sites": [["Ga", "4e", 0, 0.191, 0.25], ["Bi", "4e", 0, 0.4284, 0.25], ["Cl", "8f", 0.2295, 0.4477, 0.7145], ["Cl", "8f", 0.2365, 0.3193, 0.228]], "relaxed_in": "r²SCAN+rVV10", "before_relaxation": {"source": "a guess, made by putting other elements into a known structure and scaling its cell", "space_group": "C2/c", "cell": {"a": 8.57, "b": 16.821, "c": 6.863, "beta": 117.85}, "sites": [["Ga", "4e", 0, 0.1756, 0.25], ["Bi", "4e", 0, 0.4325, 0.25], ["Cl", "8f", 0.1967, 0.4449, 0.6894], ["Cl", "8f", 0.2115, 0.3267, 0.2409]]}}, "notes_on_the_results": {"notes": ["DFT reaches this structure both by itself and after a learned potential has taken the relaxation's first steps. No distortion of lower symmetry was looked for, except any that an order of spins or orbitals brings, so the crystal may be unstable against one.", "Through its 6 Cl, Ga shares edges with 2 Ga and 3 Bi, and corners with 2 Bi. Through its 6 Cl, Bi shares edges with 3 Ga and 2 Bi, and corners with 2 Ga.", "The GaCl₃ in the mixture lies 5 meV per atom below a measured form, which is in space group C2/m (COD 8103997).", "No moments survive from a start with parallel spins.", "The band gap is indirect, from Γ to the zone-boundary point k = (0, 1, 0). The least direct gap lies at the zone-boundary point k = (0, 1, 0). Here k is in the reciprocal axes of the conventional cell."]}, "run_times": {"relaxation_and_ground_state": ["The learned potential PET-MAD, first guess at the structure, which DFT may not use (12 atoms): 10 s on 4 vCPUs (Intel Xeon).", "r²SCAN+rVV10 single point, 3 runs (12 atoms): from 16 s (20 k-points) to 31 s (24 k-points, spin-polarised) on 4 vCPUs (Intel Xeon), summing to 65 s.", "r²SCAN+rVV10 relaxation, 5 runs (12 atoms): from 3 s (24 k-points, 2 steps) to 11 s (120 k-points, 2 steps) on 16 vCPUs (Intel Xeon), summing to 35 s.", "r²SCAN+rVV10 single point with band energies (12 atoms, 24 k-points, bands at 54 k-points): 5 s on 16 vCPUs (Intel Xeon).", "r²SCAN+rVV10 single point with band energies (12 atoms, 24 k-points, bands at 10 k-points): 6 s on 4 vCPUs (Intel Xeon).", "r²SCAN+rVV10+SOC single point with band energies, 2 runs (12 atoms, 20 k-points): 11 s (with a search for the band edges over many further k-points) and 29 s (bands at 12 k-points) on 16 vCPUs (Intel Xeon).", "Together these used 27 vCPU-minutes."]}}